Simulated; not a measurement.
{"formula": "Na3LaY2Te6", "space_group": "C2/m", "property": "orbital make-up of the electronic states", "method": {"name": "r²SCAN+rVV10, with Löwdin's projections of the states", "program": "our DFT code", "known_error": "In our tests on 61 crystals, our DFT code and VASP agreed within 0.05 eV on a centre and 1 point on a share nine times in ten, but another choice of orbitals often changes a share by 10 to 60% of itself, and typically moves a centre by 0.1 eV, or by 0.3 for an early metal's d and 0.7 for a metal's p."}, "notes": ["Our DFT code projects the states on free atoms' orbitals, made orthogonal by Löwdin's method, and our own script averages over energy, so counts and shares are approximate.", "A shell's centre is the mean energy of the middle 80% of its filled states, over all its element's atoms, and its marks are the means around their 10% and 90% points. Its count includes its share of the bonds, so a formally empty shell has one too.", "Energies are from the valence-band top, and states are counted down to −12 eV, or −17 for La 5d, Y 4d, Te 5s and Te 5p. A shell may have gaps between its marks, so its centre is a mean and needn't be a level. Weight in a distant band can pull a mark far out, and the centre too.", "The shares of the highest filled and the lowest empty state are means over any states that are degenerate with them. Those within 0.3 eV can differ, since a flatter band nearby can outweigh that state.", "The rest of the states lies in shells that aren't named, such as most elements' outer s, or in no orbital, as between the atoms. Most metals' empty p shells aren't projected on, so their neighbours' counts and shares take in part of that weight.", "The d shells of La and Y are wide enough to take in part of the neighbours' states, so their weight in the filled states can be too high.", "The f shell of La is empty in the free atom, so its count is mixed in from other states, and its weight in the filled states depends much on the projection.", "These states are calculated without spin–orbit coupling, which would split Te 5p.", "The remaining notes are on the crystal's structure and ground state.", "The gap in r²SCAN+rVV10 is typically 20 to 30% too narrow, by our tests.", "With spin–orbit coupling a gap in r²SCAN+rVV10 is usually too narrow, so it needn't be nearer the real one than the gap without."], "structure": {"cell": {"a": 7.742, "b": 13.415, "c": 7.864, "beta": 109.2}, "sites": [["Na", "2a", 0, 0, 0], ["Na", "4g", 0, 0.337, 0], ["La", "2d", 0, 0.5, 0.5], ["Y", "4h", 0, 0.1671, 0.5], ["Te", "4i", 0.2349, 0, 0.7388], ["Te", "8j", 0.2479, 0.1723, 0.2612]], "relaxed_in": "r²SCAN+rVV10", "starting_structure": "a calculated one from the Alexandria database"}, "values": {"filled_shells": {"La 5d": {"electrons_per_atom": 1.8, "centre_eV": null, "lower_mark_eV": null, "upper_mark_eV": -1.0}, "La 4f": {"electrons_per_atom": 0.2, "centre_eV": -0.98, "lower_mark_eV": -3.2, "upper_mark_eV": -0.3}, "Y 4d": {"electrons_per_atom": 1.8, "centre_eV": null, "lower_mark_eV": null, "upper_mark_eV": -1.0}, "Te 5s": {"electrons_per_atom": 1.7, "centre_eV": -10.06, "lower_mark_eV": -10.4, "upper_mark_eV": -9.6}, "Te 5p": {"electrons_per_atom": 4.8, "centre_eV": -1.64, "lower_mark_eV": -2.8, "upper_mark_eV": -0.6}}, "shares_within_0.3_eV_of_the_valence_band_top_percent": {"Te 5p": 92, "La 4f": 3, "Y 4d": 2, "La 5d": 1, "the rest": 2}, "shares_within_0.3_eV_of_the_conduction_band_bottom_percent": {"Y 4d": 52, "La 5d": 29, "Te 5p": 8, "La 4f": 1, "the rest": 10}, "shares_of_the_highest_filled_state_percent": {"Te 5p": 95, "La 4f": 4, "the rest": 1}, "shares_of_the_lowest_empty_state_percent": {"Y 4d": 54, "La 5d": 30, "Te 5p": 7, "the rest": 10}}, "ground_state": {"method": "r²SCAN+rVV10", "program": "our DFT code", "energy_above_hull_meV_per_atom": 4, "magnetic_order": "none"}, "notes_on_the_results": {"notes": ["Part of La 5d lies far down, among the s bands, which pull its lower mark down to −8.7 eV, and can pull its centre too, which comes out at −2.43 eV, so neither is given as a value.", "Part of Y 4d lies far down, among the s bands, which pull its lower mark down to −8.5 eV, and can pull its centre too, which comes out at −2.33 eV, so neither is given as a value."]}, "run_times": {"this_property": ["Our DFT code, r²SCAN+rVV10 single point with density of states (12 atoms, 4×4×4 k-mesh, 648-point k-mesh for the density of states): 74 s on 16 vCPUs (Intel Xeon)."]}}